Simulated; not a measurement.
{"series": "Ions by the loss of O from Mo(O)Meₙ, in the gas", "what_changes": "the number of Me ligands, n", "about": "These values are gathered from the members' own records, and the series may have further members that aren't given here. A pair of members is compared in the methods that have both. The methods disagree on it if two put it in opposite orders, each by more than any stated margin, and it's otherwise too close to tell if one is within that margin. Signs are counted likewise. A percentage is null where the mean size is within the margin. Agreement between methods doesn't show that they're right.", "quantities": [{"quantity": "the threshold at 0 K of dissociative attachment, with the electron on what is lost, in eV", "methods_and_checks": ["A threshold is the least energy that an electron has to bring for the parts at rest, with no barrier or resonance calculated, and a negative one means that the step gives out energy. Single points in PySCF, in a triple-zeta basis with diffuse functions (quadruple zeta for CCSD(T)), on ωB97X-D3(BJ) structures, with a shared spin–orbit shift and, unless the value is vertical, zero-point energy. A member may never have been made. Each ion has the lowest form that any start reached. Other isomers weren't searched for, and may lie lower. Thresholds of attachment aren't checked against measurements."], "members": [{"member": "e⁻ + MoO → Mo + O⁻", "ωB97M-V": 3.7, "PBE0-D3(BJ)": 3.68, "r²SCAN-D4": 3.85, "B2GP-PLYP-D3(BJ)": 4.08, "CCSD(T)": 3.94}, {"member": "e⁻ + Mo(O)Me → MoMe + O⁻", "ωB97M-V": 4.51, "PBE0-D3(BJ)": 4.43, "r²SCAN-D4": 4.6, "B2GP-PLYP-D3(BJ)": 4.86, "CCSD(T)": 4.77}], "agreement": {"margin": 0.05, "all methods": {"on_each_member's_sign": {"agree": 2, "disagree": 0}, "on_each_pair's_order": {"agree": 1, "disagree": 0}}, "PBE0-D3(BJ) against ωB97M-V": {"on_each_member's_sign": {"agree": 2, "disagree": 0}, "on_each_pair's_order": {"agree": 1, "disagree": 0}, "mean_difference": -0.05, "mean_absolute_difference_as_percent_of_the_mean_size": 1.2, "mean_absolute_difference_in_changes_between_members_as_percent_of_their_mean_size": 7.4}, "r²SCAN-D4 against ωB97M-V": {"on_each_member's_sign": {"agree": 2, "disagree": 0}, "on_each_pair's_order": {"agree": 1, "disagree": 0}, "mean_difference": 0.12, "mean_absolute_difference_as_percent_of_the_mean_size": 2.9, "mean_absolute_difference_in_changes_between_members_as_percent_of_their_mean_size": 7.4}, "B2GP-PLYP-D3(BJ) against ωB97M-V": {"on_each_member's_sign": {"agree": 2, "disagree": 0}, "on_each_pair's_order": {"agree": 1, "disagree": 0}, "mean_difference": 0.365, "mean_absolute_difference_as_percent_of_the_mean_size": 8.9, "mean_absolute_difference_in_changes_between_members_as_percent_of_their_mean_size": 3.7}, "CCSD(T) against ωB97M-V": {"on_each_member's_sign": {"agree": 2, "disagree": 0}, "on_each_pair's_order": {"agree": 1, "disagree": 0}, "mean_difference": 0.25, "mean_absolute_difference_as_percent_of_the_mean_size": 6.1, "mean_absolute_difference_in_changes_between_members_as_percent_of_their_mean_size": 2.5}}}, {"quantity": "the threshold at 0 K of dissociative ionisation, in eV", "methods_and_checks": ["A threshold is the least energy that an electron has to bring for the parts at rest, with no barrier or resonance calculated, and a negative one means that the step gives out energy. Single points in PySCF, in a triple-zeta basis with diffuse functions (quadruple zeta for CCSD(T)), on ωB97X-D3(BJ) structures, with a shared spin–orbit shift and, unless the value is vertical, zero-point energy. A member may never have been made. Each ion has the lowest form that any start reached. Other isomers weren't searched for, and may lie lower. The check that follows covers only the members that are marked as within it. On 16 measured thresholds of dissociative ionisation (of halomethanes, three hydrides and three carbonyls), ωB97M-V is off by a mean of 0.25 eV (2.1%), which passes the limit of 3% that was set beforehand, as do its trends."], "members": [{"member": "e⁻ + MoO → Mo⁺ + O + 2 e⁻", "note": "CCSD(T) is unsure, since its triples move it by 0.78 eV for this value.", "ωB97M-V": 12.08, "PBE0-D3(BJ)": 12.24, "r²SCAN-D4": 12.81, "B2GP-PLYP-D3(BJ)": 12.43, "CCSD(T)": 12.42}, {"member": "e⁻ + Mo(O)Me → MoMe⁺ + O + 2 e⁻", "note": "ωB97M-V is 0.39 eV from CCSD(T) for this value, so the main value is unsure. CCSD(T) is unsure, since its triples move it by 0.75 eV for this value.", "ωB97M-V": 13.13, "PBE0-D3(BJ)": 13.15, "r²SCAN-D4": 13.64, "B2GP-PLYP-D3(BJ)": 13.48, "CCSD(T)": 13.52}], "agreement": {"margin": 0.05, "all methods": {"on_each_member's_sign": {"agree": 2, "disagree": 0}, "on_each_pair's_order": {"agree": 1, "disagree": 0}}, "PBE0-D3(BJ) against ωB97M-V": {"on_each_member's_sign": {"agree": 2, "disagree": 0}, "on_each_pair's_order": {"agree": 1, "disagree": 0}, "mean_difference": 0.09, "mean_absolute_difference_as_percent_of_the_mean_size": 0.7, "mean_absolute_difference_in_changes_between_members_as_percent_of_their_mean_size": 13.3}, "r²SCAN-D4 against ωB97M-V": {"on_each_member's_sign": {"agree": 2, "disagree": 0}, "on_each_pair's_order": {"agree": 1, "disagree": 0}, "mean_difference": 0.62, "mean_absolute_difference_as_percent_of_the_mean_size": 4.9, "mean_absolute_difference_in_changes_between_members_as_percent_of_their_mean_size": 21.0}, "B2GP-PLYP-D3(BJ) against ωB97M-V": {"on_each_member's_sign": {"agree": 2, "disagree": 0}, "on_each_pair's_order": {"agree": 1, "disagree": 0}, "mean_difference": 0.35, "mean_absolute_difference_as_percent_of_the_mean_size": 2.8, "mean_absolute_difference_in_changes_between_members_as_percent_of_their_mean_size": 0.0}, "CCSD(T) against ωB97M-V": {"on_each_member's_sign": {"agree": 2, "disagree": 0}, "on_each_pair's_order": {"agree": 1, "disagree": 0}, "mean_difference": 0.365, "mean_absolute_difference_as_percent_of_the_mean_size": 2.9, "mean_absolute_difference_in_changes_between_members_as_percent_of_their_mean_size": 4.8}}}, {"quantity": "the threshold at 0 K of dissociative attachment, with the electron on what remains, in eV", "methods_and_checks": ["A threshold is the least energy that an electron has to bring for the parts at rest, with no barrier or resonance calculated, and a negative one means that the step gives out energy. Single points in PySCF, in a triple-zeta basis with diffuse functions (quadruple zeta for CCSD(T)), on ωB97X-D3(BJ) structures, with a shared spin–orbit shift and, unless the value is vertical, zero-point energy. A member may never have been made. Each ion has the lowest form that any start reached. Other isomers weren't searched for, and may lie lower. Thresholds of attachment aren't checked against measurements."], "members": [{"member": "e⁻ + MoO → Mo⁻ + O", "ωB97M-V": 4.55, "PBE0-D3(BJ)": 4.7, "r²SCAN-D4": 5.01, "B2GP-PLYP-D3(BJ)": 4.89, "CCSD(T)": 4.63}, {"member": "e⁻ + Mo(O)Me → MoMe⁻ + O", "note": "In the reference determinant of B2GP-PLYP-D3(BJ), MoMe⁻ is a mixture of spins (⟨S²⟩ is 6.60, against 6.00 for a pure quintet), which makes B2GP-PLYP-D3(BJ) less sure.", "ωB97M-V": 5.4, "PBE0-D3(BJ)": 5.44, "r²SCAN-D4": 5.73, "B2GP-PLYP-D3(BJ)": 5.78, "CCSD(T)": 5.53}], "agreement": {"margin": 0.05, "all methods": {"on_each_member's_sign": {"agree": 2, "disagree": 0}, "on_each_pair's_order": {"agree": 1, "disagree": 0}}, "PBE0-D3(BJ) against ωB97M-V": {"on_each_member's_sign": {"agree": 2, "disagree": 0}, "on_each_pair's_order": {"agree": 1, "disagree": 0}, "mean_difference": 0.095, "mean_absolute_difference_as_percent_of_the_mean_size": 1.9, "mean_absolute_difference_in_changes_between_members_as_percent_of_their_mean_size": 12.9}, "r²SCAN-D4 against ωB97M-V": {"on_each_member's_sign": {"agree": 2, "disagree": 0}, "on_each_pair's_order": {"agree": 1, "disagree": 0}, "mean_difference": 0.395, "mean_absolute_difference_as_percent_of_the_mean_size": 7.9, "mean_absolute_difference_in_changes_between_members_as_percent_of_their_mean_size": 15.3}, "B2GP-PLYP-D3(BJ) against ωB97M-V": {"on_each_member's_sign": {"agree": 2, "disagree": 0}, "on_each_pair's_order": {"agree": 1, "disagree": 0}, "mean_difference": 0.36, "mean_absolute_difference_as_percent_of_the_mean_size": 7.2, "mean_absolute_difference_in_changes_between_members_as_percent_of_their_mean_size": 4.7}, "CCSD(T) against ωB97M-V": {"on_each_member's_sign": {"agree": 2, "disagree": 0}, "on_each_pair's_order": {"agree": 1, "disagree": 0}, "mean_difference": 0.105, "mean_absolute_difference_as_percent_of_the_mean_size": 2.1, "mean_absolute_difference_in_changes_between_members_as_percent_of_their_mean_size": 5.9}}}]}